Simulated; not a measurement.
{"formula": "CuAl2Cr3S8", "space_group": "R3m", "property": "Bader charges", "method": {"name": "r²SCAN, with Bader's analysis of the density", "program": "our DFT code", "known_error": "In our tests on over 100 crystals, our DFT code's and VASP's mean charges of an element differed by 0.01 e in the median, and by about 0.3 e at most, in perchlorates, where our DFT code's match a calculation with all the electrons."}, "notes": ["Sites are numbered by element in the order of the structure's list, and are given only where an element's atoms differ by 0.05 e or more.", "A Bader charge is not an oxidation state: in a salt it's usually smaller, and in an alloy it also counts how the atoms share the space.", "Our own script averages the atoms' charges, and gives any maximum of the density on a bond between two like atoms of a non-metal or metalloid to those atoms.", "The remaining notes are on the crystal's structure and ground state.", "r²SCAN can choose the wrong magnetic order, or give one to a crystal that really has none."], "caution": "The crystal's structure or ground state is in some doubt; see the notes after the results.", "values": {"mean_charges_e": {"Cu": 0.58, "Al": 2.35, "Cr": 1.41, "S": -1.19}, "charges_of_unlike_sites_e": {"S1": -1.23, "S2": -0.91, "S3": -1.11, "S4": -1.35}, "mean_basin_volumes_Å3": {"Cu": 13.9, "Al": 5.0, "Cr": 9.6, "S": 24.1}}, "structure": {"cell": {"a": 7.019, "c": 17.247}, "sites": [["Cu", "3a", 0, 0, 0], ["Al", "3a", 0, 0, 0.2509], ["Al", "3a", 0, 0, 0.6333], ["Cr", "9b", 0.1707, 0.8293, 0.4584], ["S", "3a", 0, 0, 0.3826], ["S", "3a", 0, 0, 0.8678], ["S", "9b", 0.1571, 0.8429, 0.713], ["S", "9b", 0.1775, 0.8225, 0.2082]], "relaxed_in": "r²SCAN", "starting_structure": "a calculated one from the Materials Project"}, "ground_state": {"method": "r²SCAN", "program": "our DFT code", "energy_above_hull_meV_per_atom": 0, "magnetic_order": "antiferromagnetic"}, "notes_on_the_results": {"notes": ["The remaining notes are on the crystal's structure and ground state.", "Without a U, the gap in r²SCAN of a compound with moments on an open d shell can be several times too narrow."]}, "run_times": {"this_property": ["Our DFT code, r²SCAN single point with Bader charges (28 atoms, 108 k-points, spin-polarised): 2.0 min on 16 vCPUs (AMD EPYC)."]}}